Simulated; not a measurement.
{"formula": "K2ThSeS2", "space_group": "C2/m", "property": "point defect", "of": {"defect": "Se vacancy"}, "method": {"name": "HSE06 supercell at one k-point, with the atoms held where r²SCAN+rVV10 left them after a search in PBEsol, and corrected for its size", "program": "VASP 6.6.1, with our DFT code for the band gap and the permittivities, and pydefect 0.10.1 for the correction", "known_error": "Seven anion vacancies' levels were 0.5 eV from measured ones on average."}, "notes": ["Charges from +2 to 0 were calculated, in a supercell of 48 atoms whose images lie 11.7 Å apart. There, at one mean-value k-point, away from Γ, VASP relaxed six defect structures with PBEsol, and then, with r²SCAN+rVV10, the best at each charge that the defect held. A relaxation stops, often at its first step in the second functional, once it is predicted to gain under 4 meV more in the first or 8 meV in the second, and that gain is counted. One that runs out of steps may have up to 50 meV left. The size correction (after Kumagai and Oba) uses a static permittivity of 7.9 to 12.6 by axis.", "The remaining notes are on the crystal's structure and ground state.", "The gap in r²SCAN+rVV10 is typically 20 to 30% too narrow, by our tests."], "caution": "Some of these results are doubtful; see the notes after them.", "values": {"host_band_gap_eV": 3.66, "stable_charges": [2, 1, 0], "further_charges_may_be_stable": true, "transition_levels": [{"charges": "+2/+1", "above_valence_band_eV": 2.13, "below_conduction_band_eV": 1.53}, {"charges": "+1/0", "above_valence_band_eV": 3.05, "below_conduction_band_eV": 0.62}]}, "structure": {"cell": {"a": 7.461, "b": 12.997, "c": 7.827, "beta": 109.2}, "sites": [["K", "2a", 0, 0, 0], ["K", "2d", 0, 0.5, 0.5], ["K", "4g", 0, 0.3378, 0], ["Th", "4h", 0, 0.1721, 0.5], ["Se", "4i", 0.2124, 0, 0.7196], ["S", "8j", 0.2424, 0.1845, 0.291]], "relaxed_in": "r²SCAN+rVV10", "starting_structure": "a calculated one, made by putting other elements into a structure from the Materials Project or the Crystallography Open Database and relaxing it with the learned potential PET-OMat"}, "ground_state": {"method": "r²SCAN+rVV10", "program": "our DFT code", "energy_above_hull_meV_per_atom": 6, "magnetic_order": "none"}, "notes_on_the_results": {"notes": ["VASP then ran HSE06 on three of the defect's structures and on the perfect cell, with the atoms held. Those are the states that were stable in r²SCAN or might become so, and the hybrid hasn't tested any other charge. The valence-band top is the perfect cell's highest level, moved by r²SCAN's step from its k-point to the true top, and the gap of 3.7 eV is HSE06's by our DFT code. These values leave out spin–orbit coupling, which narrows the ground state's gap by 0.06 eV.", "As the Fermi level rises through the gap, the defect's charge goes from +2 to +1, then 0. (+2/+1) lies 2.13 eV above the valence-band top and 1.53 eV below the conduction-band bottom. (+1/0) lies 3.05 eV above the valence-band top and 0.62 eV below the conduction-band bottom. No negative state was found to be stable in the gap.", "Counting from the valence-band top, the study from r²SCAN+rVV10's energies, in the same gap, has (+2/+1) at 1.89 eV; (+1/0) at 3.01 eV.", "At a charge of +2, its 2 nearest Th (at first 2.95 Å away) move about 0.35 Å outwards, and its 4 nearest K (at first 3.10 to 3.28 Å away) move by up to 0.2 Å outwards and 0.1 Å inwards. At a charge of +1, with one unpaired electron and 63% of the atoms' spin on two Th and one K, its 2 nearest Th (at first 2.95 Å away) move about 0.15 Å outwards, and its 4 nearest K (at first 3.10 to 3.28 Å away) move by up to 0.2 Å inwards. At a charge of 0, its 2 nearest Th (at first 2.95 Å away) move by under 0.05 Å on average, and its 4 nearest K (at first 3.10 to 3.28 Å away) move by up to 0.2 Å inwards.", "Much of the conduction-band bottom lies on Th, whose 5f levels r²SCAN+rVV10 misplaces, so the defect's levels are less sure than usual. No run was made at a negative charge, since the search stops where PBEsol shows no level of the defect's own for more electrons, so such a state isn't ruled out.", "HSE06 often makes so wide a gap too narrow, by a few tenths of an eV or, in the widest, by over 2 eV, so levels may lie further from one edge or both than is given, and one just inside the true gap may be missed."]}, "run_times": {"this_property": ["Our DFT code, r²SCAN single point, 2 runs (12 atoms): 9 s (3×3×3 k-mesh) and 28 s (108 k-points) on 4 vCPUs (Intel Xeon).", "Our DFT code, r²SCAN single point with band energies (12 atoms, 3×3×3 k-mesh, bands at 69 k-points): 14 s on 16 vCPUs (Intel Xeon).", "Our DFT code, r²SCAN single point with band energies, 2 runs (12 atoms): 16 s (3×3×3 k-mesh, bands at 10 k-points) and 23 s (4×4×4 k-mesh, bands at 4 k-points) on 4 vCPUs (Intel Xeon).", "Our DFT code, HSE06 single point with band energies (12 atoms, 20 k-points, bands at 1 k-point): 59 s on 16 vCPUs (Intel Xeon).", "Our DFT code, r²SCAN DFPT Γ-point phonons, permittivity and Born charges with their ground state (12 atoms, 3×3×3 k-mesh, further k-points of its own for the field's response): 19 s on 16 vCPUs (AMD EPYC).", "pydefect, finite-size charge corrections, 8 runs: 2 to 3 s each on 4 vCPUs (AMD EPYC), summing to 18 s.", "Its runs, timed or not, include those on the perfect crystal, and the semilocal search for the defect's structures."]}}